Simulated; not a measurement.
{"formula": "Cu3NbSe4", "space_group": "P-43m", "property": "Raman spectrum", "method": {"name": "harmonic modes at Γ, from force constants, Born charges and Raman tensors by perturbation theory in r²SCAN, with Placzek's formula for a powder's areas at 532 nm and 300 K, off resonance", "program": "The DFT code, with our own scripts for the modes, their symmetries and their areas", "known_error": "In our tests on 40 insulators, half of 110 measured Raman lines were met within 1.4%, and nine in ten within 7%; the line of largest area was the one that is measured strongest in 8 of 10 crystals (whose spectra we took from memory), and no efficiency was set against a measured one."}, "notes": ["Strongest means of largest area. Widths aren't calculated, and a narrow line may stand taller.", "Only a few kinds of bond are examined in naming a mode's motion, so it may also stretch others.", "Polar modes are given at their transverse frequencies, with only the Raman area that is scattered within about 15 cm⁻¹ of those. Their longitudinal and oblique waves scatter at other frequencies, and are left out of the lines, the total and the shares.", "The remaining notes are on the crystal's structure and ground state.", "r²SCAN puts Cu's and Ag's filled d levels too high, so such a compound's gap is typically 0.6 to 1.1 eV too narrow, and can close."], "caution": "Some of these results are doubtful; see the notes after them.", "structure": {"cell": {"a": 5.663}, "sites": [["Cu", "3c", 0, 0.5, 0.5], ["Nb", "1b", 0.5, 0.5, 0.5], ["Se", "4e", 0.2505, 0.2505, 0.2505]], "relaxed_in": "r²SCAN", "starting_structure": "a calculated one from the Materials Project"}, "values": {"lines_allowed_by_symmetry": 6, "strongest_line_cm-1": 242, "strongest_line_percent_of_area": 56, "strongest_line_efficiency_1e-9_per_cm_per_sr": 3300, "total_efficiency_1e-9_per_cm_per_sr": 5900, "lines": [{"frequency_cm-1": 134, "symmetry": "T2", "area_percent_of_strongest": 30, "kinetic_energy_and_motion": "Cu 55%, Nb 25%, Se 20%"}, {"frequency_cm-1": 143, "symmetry": "T2", "area_percent_of_strongest": 2, "kinetic_energy_and_motion": "Cu 48%, Se 48%"}, {"frequency_cm-1": 169, "symmetry": "E", "area_percent_of_strongest": 44, "kinetic_energy_and_motion": "Se 100%"}, {"frequency_cm-1": 184, "symmetry": "T2", "area_percent_of_strongest": 2, "kinetic_energy_and_motion": "Cu 60%, Se 40%; stretches Cu–Se"}, {"frequency_cm-1": 242, "symmetry": "A1", "area_percent_of_strongest": 100, "kinetic_energy_and_motion": "Se 100%; stretches Nb–Se"}, {"frequency_cm-1": 316, "symmetry": "T2", "area_percent_of_strongest": "<1", "kinetic_energy_and_motion": "Nb 55%, Se 39%; stretches Nb–Se"}], "optical_modes_by_where_symmetry_allows_them": {"Raman": "A1 + E", "Raman and infrared": "4T2", "neither Raman nor infrared": "2T1"}, "mean_electronic_permittivity": 6.94}, "ground_state": {"method": "r²SCAN", "program": "dft", "energy_above_hull_meV_per_atom": 0, "magnetic_order": "none"}, "notes_on_the_results": {"notes": ["In the vibration at 242 cm⁻¹, with the largest move of an atom taken as 0.1 Å, the first-order changes of length include +0.10 Å for Nb–Se (2.45 Å long) and +0.03 Å for Cu–Se (2.45 Å long).", "With a least direct gap of only 1.98 eV in r²SCAN, the Raman strengths are rough, and in our test a gap of 1.2 eV gave ZnO the wrong strongest line. They grow fast as a gap narrows, so any error in the gap shows in them, and a laser of 2.33 eV that is near the real gap, or above it, gives other strengths, by resonance.", "A separate calculation of its harmonic spectrum, by frozen waves, found no imaginary mode at its own wavevectors."]}, "run_times": {"this_property": ["r²SCAN DFPT Γ-point phonons, permittivity and Born charges with their ground state (8 atoms, 5×5×5 k-mesh, further k-points of its own for the field's response): 26 s on 16 vCPUs (AMD EPYC).", "r²SCAN DFPT Raman tensors and χ⁽²⁾ with their ground state (8 atoms, 4×4×4 k-mesh, further k-points of its own for the field's response): 27 s on 16 vCPUs (AMD EPYC).", "Together these used 14 vCPU-minutes."]}}